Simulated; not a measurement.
{"formula": "Mn3Ir", "space_group": "P6_3/mmc", "property": "Raman spectrum", "method": {"name": "harmonic modes at Γ, from force constants by displacements in r²SCAN", "program": "The DFT code, with our own scripts for the modes and their symmetries", "known_error": "In our tests on 8 metals, half of 23 measured Raman lines were met within 2.1%, but three were 13 to 15% off."}, "notes": ["The lines' areas aren't calculated.", "The magnetic order has less symmetry than the atoms, and the modes are averaged over its domains, so any splitting that it causes is left out.", "Scattering by magnons is left out.", "The k-points can move a metal's low modes far: in our tests a denser mesh raised one by half in one metal, and made a large imaginary one real in another.", "The values leave out spin–orbit coupling.", "The remaining notes are on the crystal's structure and ground state.", "r²SCAN can give a metal moments that are too large, or that the real one lacks, and can choose the wrong order.", "r²SCAN's large moments on Mn made several metals' volumes over 5% too large in our tests."], "caution": "Some of these results are doubtful; see the notes after them.", "values": {"lines_allowed_by_symmetry": 5, "strongest_line_cm-1": null, "strongest_line_percent_of_area": null, "strongest_line_efficiency_1e-9_per_cm_per_sr": null, "total_efficiency_1e-9_per_cm_per_sr": null, "lines": [{"frequency_cm-1": 89, "symmetry": "E2g", "kinetic_energy_and_motion": "Ir 85%, Mn 15%"}, {"frequency_cm-1": 143, "symmetry": "E2g", "kinetic_energy_and_motion": "Mn 99%"}, {"frequency_cm-1": 158, "symmetry": "E1g", "kinetic_energy_and_motion": "Mn 100%"}, {"frequency_cm-1": 229, "symmetry": "E2g", "kinetic_energy_and_motion": "Mn 86%"}, {"frequency_cm-1": 268, "symmetry": "A1g", "kinetic_energy_and_motion": "Mn 100%"}], "optical_modes_by_where_symmetry_allows_them": {"Raman": "A1g + E1g + 3E2g", "infrared": "A2u + 2E1u", "neither Raman nor infrared": "A2g + 2B1g + B1u + B2u + E2u"}}, "structure": {"cell": {"a": 5.433, "c": 4.42}, "sites": [["Mn", "6h", 0.8305, 0.661, 0.25], ["Ir", "2c", "1/3", "2/3", 0.25]], "relaxed_in": "r²SCAN", "starting_structure": "a calculated one from the Materials Project"}, "ground_state": {"method": "r²SCAN", "program": "dft", "energy_above_hull_meV_per_atom": 28, "magnetic_order": "ferrimagnetic"}, "notes_on_the_results": {"notes": ["In r²SCAN the crystal has no gap, so any laser would be in resonance.", "A separate calculation of its harmonic spectrum, by frozen waves, found no imaginary mode at its own wavevectors.", "The remaining notes are on the crystal's structure and ground state.", "The crystal lies 28 meV per atom above another structure of this formula, one built by analogy with a form of Re₃Ir, in space group Pm-3m.", "A non-collinear magnetic order, of which none was calculated, is likely to be lower.", "In its magnetic order, a distortion strains the crystal by up to 1.0% and shifts atoms by up to 0.06 Å, which is averaged out in the structure that is given."]}, "run_times": {"this_property": ["r²SCAN finite-difference Γ-point phonons with their ground state (8 atoms, 768 k-points, spin-polarised): 8.1 min on 16 vCPUs (AMD EPYC)."]}}